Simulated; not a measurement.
{"series": "Guests making the same hops into vacancies of amorphous Ti₄₂C₁₇N₄₁, in which only the guest changes", "guest": "Ti", "host": "amorphous Ti₄₂C₁₇N₄₁", "what": "One Ti atom on a site of Ti, hopping into a vacancy of that site's element beside it. A real glass needn't diffuse by vacancies, which can close up, above all when it's warm.", "method": "Plane-wave PAW DFT in our DFT code, in neutral cells at the host's own lattice, with a Gaussian smearing of 0.1 eV and no vibrational terms. r²SCAN relaxed the atoms to about 0.025 eV/Å, and ran climbing-image elastic bands to 0.06, at the one k-point (¼, ¼, ¼) and without the program's default test that a top has only one unstable direction. Its energies are single points with a search for lower electronic states, on a shifted 2×2×2 mesh, with a smooth cutoff centred on 510 eV, and are extrapolated to no smearing. PBEsol and RPBE have the same structures, scaled to the host's volume in that functional, with no relaxation or search of their own, so a very low barrier can come out negative. They start from r²SCAN's state, or for a foreign guest from V to Ni afresh, with a moment on it.", "search": "The learned potential PET-MAD-S 1.6 tried 24 random vacancies, each with up to three of its nearest like atoms. 22 stayed open at both ends of a hop with a barrier, and each took its easiest such hop. r²SCAN ran 12 of them for the host's own atom, and these are among those that it confirmed. So they aren't a fair sample of all its sites, and probably favour that atom over a guest. A guest starts from that atom's band. The potential also relaxed three bowed paths for it, and r²SCAN ran the lowest that went another way, if that was about as low. Other neighbours' hops, and the vacancy's way back round the guest, weren't tried.", "definitions": "The substitution energy is that of exchanging a host atom for the guest, with both elements as reservoirs. It and the binding count from any lower state to which the host relaxed once its atom was put back (host_settled_by_eV). A vacancy's formation energy is against its own element too. The binding is positive where the guest makes the vacancy cheaper to form. The barrier is the path's top over its start. The activation over the host's own atom is the guest's barrier, less that atom's on the same hop and less the binding. An element's reference is its crystal, relaxed in each functional: hexagonal close-packed Ti. A rate is (kT/h) exp(−barrier/kT), with that prefactor assumed, for a guest that is already at the start. It ignores the hop back, and so is no rate of diffusion. Neighbours lie within 0.45 Å of the sum of the two covalent radii. Charges and volumes are Bader's, and are null where the program warned of unstable basins at or beside the guest, and for Be, whose charges proved erratic. Moments are Hirshfeld's, and in a host that is otherwise no magnet a small one on the cell alone may be an artefact. atoms_near lists those within 3.6 Å of the guest, by their x, y and z from it in Å. band is at the one k-point, and gives each image's distance of the guest from its start in Å, and its energy in eV. Of the other bands, an unfinished one was usually stopped as too high, so its top is no saddle, and one to no well ends under 0.05 eV below its top. band's_warnings are the program's own codes. estimated_change_at_a_relaxed_volume_eV comes from the pressures and the bulk modulus, and isn't included in any value.", "lab_check": "This sort of host hasn't been checked. In metallic glasses, changes between guests in the main method's mean activation over the host's own atom missed those in measured activation energies of diffusion by 105% of their size.", "known_errors": "Sites differ, and one guest's barriers in one host scatter by a median 60% of their mean. A missed path leaves a barrier too high. Twice as many bowed paths from another seed moved 48 barriers by a mean of 0.000 eV (0.0% of their mean size). Going from the one k-point to the mesh moved 1309 barriers of voids and vacancies by a mean of 0.05 eV (5% of their mean size), and a 3×3×3 mesh then moved 16 voids' barriers by a mean of 0.02 eV (1% of their mean size). VASP's r²SCAN, on the same structures, differed from 23 barriers by a mean of 0.005 eV (0.5% of their mean size). The test of a top's order left 13 voids' barriers unchanged, 12 of them in metallic glasses. Three more, in trial cells of nitrides, gave no comparison, as the repeat found a lower start. No larger cell was tried.", "the_host": {"cells": "3 periodic cells with no surface, chosen from four or five for a low energy and no strong Bragg peak, though so small a cell can be partly ordered or demixed. Learned potentials quenched them from the melt (NEP89, under 1 GPa, at about 100 K/ps; PET-MAD-S 1.6 at about 800 K/ps), with springs to keep hot anions from pairing. The learned PET-MAD-S 1.6 annealed each briefly and kept whichever of 380 or more local disturbances, swaps of unlike atoms among them, lowered it, and r²SCAN relaxed it to about zero stress. Such a glass can still settle further, and a deposited film can be more porous, less pure or crystalline.", "atoms_in_a_cell": {"C": 20, "N": 50, "Ti": 50}, "in_r²SCAN_without_spin": {"density_g_cm3": 4.28, "one_cell's_rough_bulk_modulus_GPa": 150, "states_at_the_Fermi_level_per_eV_and_atom": 0.25, "mean_Bader_charges_e": {"C": -0.75, "N": -1.59, "Ti": 1.89}}}, "over_the_hops": {"on_Ti_sites": {"barrier_eV": {"count": 4, "mean": {"PBEsol": 1.37, "RPBE": 1.33}, "r²SCAN's_range": [0.81], "r²SCAN's_standard_error": 0.23, "methods'_agreement_beyond_0.05_eV": {"on_each_member's_sign": {"agree": 4, "disagree": 0}, "on_each_pair's_order": {"agree": 6, "disagree": 0}}}}}, "hops": [{"hop": 1, "cell": 1, "between_sites_of": "Ti", "barrier_eV": {"r²SCAN": 1.7, "PBEsol": 1.65, "RPBE": 1.57}, "end_over_start_eV": {"r²SCAN": -0.24, "PBEsol": -0.38, "RPBE": -0.32}, "vacancy's_formation_energy_with_no_guest_eV": {"r²SCAN": 4.59, "PBEsol": 5.22, "RPBE": 3.99}, "log10_of_the_hop's_rate_per_s": {"100 °C": {"r²SCAN": -10.1, "PBEsol": -9.3, "RPBE": -8.3, "spread": 1.8}, "400 °C": {"r²SCAN": 0.4, "PBEsol": 0.8, "RPBE": 1.4, "spread": 1.0}}, "in_r²SCAN": {"at_the_start": {"neighbours": {"C": {"count": 1, "shortest_Å": 2.09, "mean_Å": 2.09}, "N": {"count": 5, "shortest_Å": 1.85, "mean_Å": 2.27}, "Ti": {"count": 7, "shortest_Å": 2.83, "mean_Å": 3.12}}, "charge_e": 1.95, "volume_Å³": 8.8, "moment_μB": 0.0, "cell's_moment_μB": 0.5, "atoms_near": "N -0.82 1.11 1.24; N 1.88 0.48 0.11; C 0.48 -1.51 1.36; N -1.61 0.46 -1.27; N 0.95 0.31 -2.54; N -0.56 -2.24 -1.46; Ti -0.71 -0.54 -2.69; Ti -2.43 1.57 0.09; Ti 2.59 -1.16 0.58; Ti 0.20 -3.03 0.08; Ti -0.35 3.02 1.40; Ti 2.53 2.20 0.40; N 1.18 3.00 -1.05; Ti -1.25 -2.03 2.52"}, "at_the_top": {"neighbours": {"C": {"count": 1, "shortest_Å": 1.9, "mean_Å": 1.9}, "N": {"count": 3, "shortest_Å": 1.86, "mean_Å": 2.12}, "Ti": {"count": 7, "shortest_Å": 2.88, "mean_Å": 3.19}}, "charge_e": 1.92, "volume_Å³": 9.7, "moment_μB": 0.0, "atoms_near": "N -1.56 0.87 0.50; N 1.74 0.15 -0.66; C 0.06 -1.80 0.60; N 0.84 2.21 1.18; Ti 2.38 -1.58 -0.35; Ti 2.08 2.00 -0.44; Ti -0.99 2.74 0.66; N -2.22 0.21 -2.12; Ti -2.97 1.23 -0.75; N 0.68 2.66 -1.90; Ti -0.33 -3.25 -0.74; N 0.46 -0.03 -3.38; Ti -1.77 -2.33 1.76; C -0.70 0.32 3.36; N 2.64 -1.31 1.86; Ti -2.57 0.89 2.19"}, "moving_most_across_the_top": "the guest", "at_the_end": {"neighbours": {"C": {"count": 2, "shortest_Å": 2.13, "mean_Å": 2.19}, "N": {"count": 3, "shortest_Å": 1.85, "mean_Å": 1.98}, "Ti": {"count": 7, "shortest_Å": 2.82, "mean_Å": 3.07}}, "charge_e": 1.93, "volume_Å³": 8.3, "moment_μB": 0.0}, "jump_Å": 2.13, "neighbours_left_behind": 6, "other_atoms_that_moved_over_1_Å": [], "band": [[0.0, 0.0], [0.1, 0.05], [0.3, 0.37], [0.6, 1.14], [1.0, 1.67], [1.4, 1.13], [1.8, 0.23], [2.1, -0.2], [2.1, -0.27]], "moved_with_spin": false, "rise_in_the_cell's_pressure_from_start_to_top_GPa": 0.34, "estimated_change_at_a_relaxed_volume_eV": {"barrier": -0.02}}}, {"hop": 2, "cell": 2, "between_sites_of": "Ti", "barrier_eV": {"PBEsol": 1.84, "RPBE": 1.67}, "end_over_start_eV": {"r²SCAN": 0.74, "PBEsol": 0.77, "RPBE": 0.52}, "vacancy's_formation_energy_with_no_guest_eV": {"r²SCAN": 3.32, "PBEsol": 3.8, "RPBE": 2.87}, "log10_of_the_hop's_rate_per_s": {"100 °C": {"r²SCAN": -11.8, "PBEsol": -11.9, "RPBE": -9.7, "spread": 2.2}, "400 °C": {"r²SCAN": -0.5, "PBEsol": -0.6, "RPBE": 0.6, "spread": 1.2}}, "in_r²SCAN": {"at_the_start": {"neighbours": {"C": {"count": 1, "shortest_Å": 1.97, "mean_Å": 1.97}, "N": {"count": 4, "shortest_Å": 1.93, "mean_Å": 2.03}, "Ti": {"count": 9, "shortest_Å": 2.79, "mean_Å": 3.19}}, "charge_e": 1.96, "volume_Å³": 8.1, "moment_μB": 0.0, "cell's_moment_μB": 0.5}, "at_the_top": {"neighbours": {"C": {"count": 1, "shortest_Å": 1.95, "mean_Å": 1.95}, "N": {"count": 4, "shortest_Å": 1.92, "mean_Å": 2.17}, "Ti": {"count": 8, "shortest_Å": 2.76, "mean_Å": 3.15}}, "charge_e": 1.91, "volume_Å³": 8.9, "moment_μB": 0.0, "cell's_moment_μB": 0.4, "atoms_near": "N -1.17 -1.35 0.70; C -1.27 0.41 -1.42; N 1.70 -1.18 -0.06; N -1.56 1.49 0.91; N 1.17 1.82 -0.97; Ti -0.44 2.69 -0.47; Ti -2.88 0.01 0.01; Ti 0.74 -2.47 1.37; N 0.73 -1.14 2.68; N 1.20 -0.26 -2.88; N 2.11 1.22 1.97; Ti 2.95 -0.29 1.08; C -2.19 1.32 -1.91; Ti -0.60 -0.38 -3.16; N -0.75 -2.38 -2.14; Ti 2.51 0.87 -2.05; Ti -1.81 -2.78 -0.51; C -0.16 -0.49 3.44; Ti 2.36 2.51 0.52; N 0.40 3.34 1.15"}, "moving_most_across_the_top": "the guest", "at_the_end": {"neighbours": {"C": {"count": 2, "shortest_Å": 2.28, "mean_Å": 2.33}, "N": {"count": 5, "shortest_Å": 1.92, "mean_Å": 2.15}, "Ti": {"count": 8, "shortest_Å": 2.8, "mean_Å": 3.12}}, "charge_e": 1.88, "volume_Å³": 8.7, "moment_μB": 0.0, "cell's_moment_μB": 0.7}, "jump_Å": 2.56, "neighbours_left_behind": 8, "other_atoms_that_moved_over_1_Å": [], "band": [[0.0, 0.0], [0.1, 0.1], [0.7, 1.16], [1.4, 1.86], [2.0, 1.54], [2.5, 1.38], [2.6, 0.86], [2.6, 0.78]], "moved_with_spin": false, "rise_in_the_cell's_pressure_from_start_to_top_GPa": 0.19, "estimated_change_at_a_relaxed_volume_eV": {"barrier": 0.0}}}, {"hop": 3, "cell": 2, "between_sites_of": "Ti", "barrier_eV": {"r²SCAN": 0.81, "PBEsol": 0.87, "RPBE": 0.83}, "end_over_start_eV": {"r²SCAN": -0.97, "PBEsol": -0.83, "RPBE": -0.69}, "vacancy's_formation_energy_with_no_guest_eV": {"r²SCAN": 4.2, "PBEsol": 4.57, "RPBE": 3.5}, "log10_of_the_hop's_rate_per_s": {"100 °C": {"r²SCAN": 1.9, "PBEsol": 1.2, "RPBE": 1.7, "spread": 0.7}, "400 °C": {"r²SCAN": 7.1, "PBEsol": 6.6, "RPBE": 7.0, "spread": 0.5}}, "in_r²SCAN": {"at_the_start": {"neighbours": {"C": {"count": 2, "shortest_Å": 2.16, "mean_Å": 2.23}, "N": {"count": 5, "shortest_Å": 2.04, "mean_Å": 2.21}, "Ti": {"count": 8, "shortest_Å": 2.69, "mean_Å": 2.98}}, "charge_e": 1.74, "volume_Å³": 8.5, "moment_μB": 0.1, "cell's_moment_μB": 0.4, "atoms_near": "N -1.22 1.61 -0.32; N -0.90 -1.66 0.88; C 1.71 -0.67 -1.14; N -1.35 -0.68 -1.55; N 1.19 -0.92 1.70; C -1.31 -0.68 1.75; N 1.12 1.84 1.23; Ti 0.17 0.66 2.60; Ti 1.07 -2.47 0.21; Ti -1.03 1.32 -2.34; Ti -2.49 1.02 1.08; Ti -1.74 -2.40 -0.71; N 2.70 -1.32 -0.61; Ti -0.37 2.97 0.91; Ti 0.07 -1.58 -2.73; Ti 1.89 0.76 -2.67; N -1.44 2.06 2.32; N -0.13 -3.17 -1.31"}, "at_the_top": {"neighbours": {"C": {"count": 1, "shortest_Å": 2.12, "mean_Å": 2.12}, "N": {"count": 4, "shortest_Å": 1.91, "mean_Å": 2.08}, "Ti": {"count": 7, "shortest_Å": 2.74, "mean_Å": 3.14}}, "charge_e": 1.84, "volume_Å³": 9.4, "moment_μB": 0.0, "atoms_near": "N -0.30 -1.29 1.39; N -0.17 1.55 1.21; C 0.28 -1.20 -1.72; N 1.13 -1.67 -0.81; N -2.05 0.79 -0.44; Ti -1.49 0.18 2.30; N 2.65 1.11 -0.03; Ti -0.54 -2.87 -0.09; Ti 1.59 2.38 1.02; Ti -1.74 2.51 0.66; Ti 0.42 0.29 -3.09; N -2.43 -2.12 0.58; Ti 1.01 -1.85 2.74; C 2.20 0.07 2.71; C -2.86 -1.27 1.55; C 2.92 -0.70 1.92; Ti -2.46 0.67 -2.51"}, "moving_most_across_the_top": "the guest", "at_the_end": {"neighbours": {"C": {"count": 3, "shortest_Å": 2.14, "mean_Å": 2.26}, "N": {"count": 4, "shortest_Å": 2.02, "mean_Å": 2.08}, "Ti": {"count": 7, "shortest_Å": 2.73, "mean_Å": 3.06}}, "charge_e": 1.85, "volume_Å³": 8.3, "moment_μB": 0.0}, "jump_Å": 2.61, "neighbours_left_behind": 9, "other_atoms_that_moved_over_1_Å": [], "band": [[0.0, 0.0], [0.4, 0.26], [0.8, 0.67], [1.2, 0.8], [1.6, 0.85], [2.1, 0.48], [2.6, -0.65], [2.6, -0.91]], "moved_with_spin": false, "rise_in_the_cell's_pressure_from_start_to_top_GPa": 0.04, "estimated_change_at_a_relaxed_volume_eV": {"barrier": 0.0}}}, {"hop": 4, "cell": 3, "between_sites_of": "Ti", "barrier_eV": {"r²SCAN": 1.29, "PBEsol": 1.15, "RPBE": 1.25}, "end_over_start_eV": {"r²SCAN": 0.36, "PBEsol": 0.2, "RPBE": 0.39}, "vacancy's_formation_energy_with_no_guest_eV": {"r²SCAN": 3.02, "PBEsol": 3.43, "RPBE": 2.49}, "log10_of_the_hop's_rate_per_s": {"100 °C": {"r²SCAN": -4.5, "PBEsol": -2.6, "RPBE": -3.9, "spread": 1.9}, "400 °C": {"r²SCAN": 3.5, "PBEsol": 4.5, "RPBE": 3.8, "spread": 1.0}}, "in_r²SCAN": {"at_the_start": {"neighbours": {"C": {"count": 3, "shortest_Å": 2.13, "mean_Å": 2.17}, "N": {"count": 3, "shortest_Å": 1.86, "mean_Å": 1.99}, "Ti": {"count": 5, "shortest_Å": 2.76, "mean_Å": 3.0}}, "charge_e": 1.88, "volume_Å³": 8.4, "moment_μB": 0.0, "atoms_near": "N -1.71 0.72 0.05; N 0.83 1.48 -0.86; C 1.20 -0.50 1.68; C -0.89 -1.94 -0.08; N 1.90 -0.93 0.63; C -0.65 -1.55 -1.47; Ti -0.98 2.48 -0.69; N 0.32 2.27 1.74; Ti 1.01 -2.71 -0.12; Ti -2.69 -1.00 -0.52; Ti 2.02 2.27 0.73; Ti 0.69 0.85 3.12; N 2.27 -1.99 -1.94"}, "at_the_top": {"neighbours": {"C": {"count": 2, "shortest_Å": 2.12, "mean_Å": 2.2}, "N": {"count": 4, "shortest_Å": 1.88, "mean_Å": 2.17}, "Ti": {"count": 8, "shortest_Å": 2.76, "mean_Å": 3.12}}, "charge_e": 1.82, "volume_Å³": 9.0, "moment_μB": 0.0, "atoms_near": "N -0.11 1.78 0.59; N 1.26 -1.51 -0.31; C -1.84 -1.05 -0.12; C -1.47 -1.29 1.17; N -0.28 -0.41 -2.35; N 1.04 -0.25 2.16; Ti -0.06 -2.34 -1.45; Ti 0.26 -2.30 1.65; N 1.37 1.88 -1.84; Ti 2.66 -0.89 0.99; Ti -2.29 -0.35 -1.88; Ti 1.02 1.94 2.26; C 0.40 0.11 3.28; Ti 0.92 3.21 -0.43; Ti 1.66 0.32 -3.00; Ti -1.66 2.76 1.23; C 0.30 -1.24 -3.29; N 2.49 2.48 0.72"}, "moving_most_across_the_top": "the guest", "at_the_end": {"neighbours": {"C": {"count": 1, "shortest_Å": 2.42, "mean_Å": 2.42}, "N": {"count": 4, "shortest_Å": 1.89, "mean_Å": 2.03}, "Ti": {"count": 8, "shortest_Å": 2.8, "mean_Å": 3.02}}, "charge_e": 1.72, "volume_Å³": 9.4, "moment_μB": 0.0}, "jump_Å": 2.6, "neighbours_left_behind": 7, "other_atoms_that_moved_over_1_Å": [], "band": [[0.0, 0.0], [0.1, 0.17], [0.4, 0.62], [1.1, 0.91], [1.4, 1.17], [1.9, 1.35], [2.4, 0.74], [2.6, 0.42]], "moved_with_spin": false, "rise_in_the_cell's_pressure_from_start_to_top_GPa": -0.87, "estimated_change_at_a_relaxed_volume_eV": {"barrier": -0.01}}}], "run_times": ["r²SCAN relaxations and elastic bands in our DFT code, for a hop into a vacancy, 4 runs (119 atoms): 29 to 48 s each on one H200.", "searches for lower electronic states, and single points in r²SCAN, PBEsol and RPBE, in our DFT code, 7 runs (119 to 120 atoms): 31 to 98 s each on one H200.", "r²SCAN relaxation of an element's crystal in our DFT code (2 atoms): 12 s on 8 vCPUs (AMD EPYC).", "PBEsol relaxation of an element's crystal in our DFT code (2 atoms): 8 s on 8 vCPUs (AMD EPYC).", "RPBE relaxation of an element's crystal in our DFT code (2 atoms): 8 s on 8 vCPUs (AMD EPYC)."]}